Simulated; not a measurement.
{"formula": "Sr3Pd7Cu2", "space_group": "R-3m", "property": "electric field gradients and quadrupole couplings", "method": {"name": "r²SCAN", "program": "our DFT code", "known_error": "In our tests on 74 crystals, 83 quadrupole couplings of various elements lay typically 10% from the measured ones, and within 25% four times in five, though small ones can be far off."}, "notes": ["The gradients are for atoms at rest. Vzz is the tensor's principal value of largest size. A coupling is the size of eQVzz/h, for the isotope's tabulated quadrupole moment Q (Stone, IAEA, INDC(NDS)-0833, 2021). A site's number counts its element's sites in the structure's order."], "caution": "Some of these results are doubtful; see the notes after them.", "structure": {"cell": {"a": 5.501, "c": 25.85}, "sites": [["Sr", "3a", 0, 0, 0], ["Sr", "6c", 0, 0, 0.1398], ["Pd", "3b", 0, 0, 0.5], ["Pd", "18h", 0.1665, 0.8335, 0.2545], ["Cu", "6c", 0, 0, 0.3331]], "relaxed_in": "r²SCAN", "starting_structure": "a calculated one from the Alexandria database"}, "values": {"sites": {"Sr1": {"Vzz_1e21_V_per_m2": 5.83, "asymmetry": 0.0, "isotope": "87Sr", "quadrupole_coupling_size_MHz": 43.0, "highest_NQR_line_MHz": 7.16}, "Sr2": {"Vzz_1e21_V_per_m2": 0.52, "asymmetry": 0.0, "isotope": "87Sr", "quadrupole_coupling_size_MHz": 3.8, "highest_NQR_line_MHz": 0.634}, "Pd1": {"Vzz_1e21_V_per_m2": -11.4, "asymmetry": 0.0, "isotope": "105Pd", "quadrupole_coupling_size_MHz": 182, "highest_NQR_line_MHz": 54.7}, "Pd2": {"Vzz_1e21_V_per_m2": -10.3, "asymmetry": 0.33, "isotope": "105Pd", "quadrupole_coupling_size_MHz": 165, "highest_NQR_line_MHz": 48.4}, "Cu": {"Vzz_1e21_V_per_m2": -4.71, "asymmetry": 0.0, "Vzz_axis": "along c", "isotope": "63Cu", "quadrupole_coupling_size_MHz": 25.1, "highest_NQR_line_MHz": 12.5}}}, "ground_state": {"method": "r²SCAN", "program": "our DFT code", "energy_above_hull_meV_per_atom": 0, "magnetic_order": "none"}, "notes_on_the_results": {"notes": ["By Löwdin's projections, Cu's d orbitals hold 9.78 electrons, and dxy + dx²−y² − (dxz + dyz)/2 − dz² is +0.04, with z along the axis of Vzz. These counts move charge from anions to cations, so they compare only between sites with like neighbours, and to about 0.03 electron. A positive imbalance makes Vzz more positive, but uneven p orbitals, which aren't counted, often outweigh it.", "The gradient at Pd1 and Pd2 is what is left of large parts that cancel. In our repeats of gradients over 0.3 × 10²¹ V/m² that passed our other checks, our DFT code's and VASP's sizes differed by over a quarter at 3 of 36 sites of Pd and 12 of 55 of Pt.", "At Sr1, Sr2, Pd1 and Pd2, a coarser mesh of k-points may change the gradient by up to a quarter, or by 0.04 × 10²¹ V/m² where it is small."]}, "run_times": {"this_property": ["Our DFT code, r²SCAN single point with electric field gradients (12 atoms, 864 k-points): 13 s on 16 vCPUs (AMD EPYC).", "Our DFT code, r²SCAN single point with electric field gradients (12 atoms, 500 k-points): 33 s on 4 vCPUs (AMD EPYC).", "Our DFT code, r²SCAN single point (12 atoms, 500 k-points): 43 s on 4 vCPUs (AMD EPYC).", "Together these used 8.5 vCPU-minutes."]}}